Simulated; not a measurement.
{"series": "Permittivity and gap: rutile TiO₂ with n times 1 Al for Ti and 1 P for Ti, in the lowest arrangement found, stress-free", "what_changes": "the share", "about": "These values are gathered from the members' own records, and the series may have further members that aren't given here. A pair of members is compared in the methods that have both. The methods disagree on it if two put it in opposite orders, each by more than any stated margin, and it's otherwise too close to tell if one is within that margin. Signs are counted likewise. A percentage is null where the mean size is within the margin. Agreement between methods doesn't show that they're right.", "quantities": [{"quantity": "1000 over the mean static permittivity", "methods_and_checks": [{"for": ["n = 0"], "about": "DFT in VASP at 0 K, in small ordered cells, from structures that the learned potential PET-MAD proposed. Each functional has its own relaxations. A ferroelectric cell's permittivity is that of one frozen domain. So a dopant or strain that makes it more polar can lower it here, and yet raise it at room temperature, by bringing the Curie point nearer. No such permittivity has a check against measurements. Of the checks against measurements that bear on such cells, r²SCAN+rVV10 passed 1 and missed 2, as the members' records say. Undoped rutile TiO₂ is much too soft here. Its permittivity in r²SCAN+rVV10 is about 270 along a and 440 along c, against a measured 90 and 167 at room temperature, and 115 and 251 at 4 K (Samara and Peercy). So it probably turns polar too readily with strain or dopants. In PBEsol even the stress-free crystal distorts, by its vibration at (½, ½, ¼), which the real one doesn't."}, {"for": ["n = 1 in 16 formula units, Ti₁₄AlPO₃₂", "n = 1 in 8 formula units, Ti₆AlPO₁₆"], "about": "DFT in VASP at 0 K, in small ordered cells, from structures that the learned potential PET-MAD proposed. Each functional has its own relaxations. A ferroelectric cell's permittivity is that of one frozen domain. So a dopant or strain that makes it more polar can lower it here, and yet raise it at room temperature, by bringing the Curie point nearer. No such permittivity has a check against measurements. Of the checks against measurements that bear on such cells, r²SCAN+rVV10 passed 1 and missed 3, as the members' records say. It missed the check of changes with doping and alloying. A doped cell is one arrangement in one shape of cell, either of which can decide the sign of a change. Undoped rutile TiO₂ is much too soft here. Its permittivity in r²SCAN+rVV10 is about 270 along a and 440 along c, against a measured 90 and 167 at room temperature, and 115 and 251 at 4 K (Samara and Peercy). So it probably turns polar too readily with strain or dopants. In PBEsol even the stress-free crystal distorts, by its vibration at (½, ½, ¼), which the real one doesn't."}], "members": [{"member": "n = 0", "note": "Its own record lists a doubt.", "r²SCAN+rVV10": 3.1, "PBEsol": 2.1, "LDA": 4.1}, {"member": "n = 1 in 16 formula units, Ti₁₄AlPO₃₂", "note": "By formal charges, its ions' shifts give a polarisation in µC/cm² of 15.9 in r²SCAN+rVV10, 14.9 in PBEsol and 15.9 in the LDA. Its own record lists a doubt.", "r²SCAN+rVV10": 7.6, "PBEsol": 6.4, "LDA": 9.5}, {"member": "n = 1 in 8 formula units, Ti₆AlPO₁₆", "note": "As the cell repeats, its added P and Al atoms form endless sheets of sites under 4.7 Å apart. By formal charges, its ions' shifts give a polarisation in µC/cm² of 28.5 in r²SCAN+rVV10, 28.1 in PBEsol and 28 in the LDA. Its own record lists a doubt.", "r²SCAN+rVV10": 24.8, "PBEsol": 22.6, "LDA": 24.0}], "agreement": {"margin": 0.4, "all methods": {"on_each_member's_sign": {"agree": 3, "disagree": 0}, "on_each_pair's_order": {"agree": 3, "disagree": 0}}, "PBEsol against r²SCAN+rVV10": {"on_each_member's_sign": {"agree": 3, "disagree": 0}, "on_each_pair's_order": {"agree": 3, "disagree": 0}, "mean_difference": -1.47, "mean_absolute_difference_as_percent_of_the_mean_size": 12.4, "mean_absolute_difference_in_changes_between_members_as_percent_of_their_mean_size": 5.5}, "LDA against r²SCAN+rVV10": {"on_each_member's_sign": {"agree": 3, "disagree": 0}, "on_each_pair's_order": {"agree": 3, "disagree": 0}, "mean_difference": 0.7, "mean_absolute_difference_as_percent_of_the_mean_size": 10.4, "mean_absolute_difference_in_changes_between_members_as_percent_of_their_mean_size": 12.4}}}, {"quantity": "the permittivity between fields of ±1 MV/cm along the most polarisable axis", "methods_and_checks": [{"for": ["n = 0"], "about": "DFT in VASP at 0 K, in small ordered cells, from structures that the learned potential PET-MAD proposed. Each functional has its own relaxations. Of the checks against measurements that bear on such cells, r²SCAN+rVV10 passed none and missed 1, as the members' records say."}, {"for": ["n = 1 in 16 formula units, Ti₁₄AlPO₃₂", "n = 1 in 8 formula units, Ti₆AlPO₁₆"], "about": "DFT in VASP at 0 K, in small ordered cells, from structures that the learned potential PET-MAD proposed. Each functional has its own relaxations. Of the checks against measurements that bear on such cells, r²SCAN+rVV10 passed none and missed 1, as the members' records say. A doped cell is one arrangement in one shape of cell, either of which can decide the sign of a change."}], "members": [{"member": "n = 0", "note": "Its own record lists a doubt.", "r²SCAN+rVV10": 304.0, "PBEsol": 415.0, "LDA": 272.0}, {"member": "n = 1 in 16 formula units, Ti₁₄AlPO₃₂", "note": "Its own record lists a doubt.", "r²SCAN+rVV10": 127.0, "PBEsol": 163.0, "LDA": 116.0}, {"member": "n = 1 in 8 formula units, Ti₆AlPO₁₆", "note": "As the cell repeats, its added P and Al atoms form endless sheets of sites under 4.7 Å apart. Its own record lists a doubt.", "r²SCAN+rVV10": 47.9, "PBEsol": 51.8, "LDA": 50.6}], "agreement": {"margin": 8.2, "all methods": {"on_each_member's_sign": {"agree": 3, "disagree": 0}, "on_each_pair's_order": {"agree": 3, "disagree": 0}}, "PBEsol against r²SCAN+rVV10": {"on_each_member's_sign": {"agree": 3, "disagree": 0}, "on_each_pair's_order": {"agree": 3, "disagree": 0}, "mean_difference": 50.3, "mean_absolute_difference_as_percent_of_the_mean_size": 31.5, "mean_absolute_difference_in_changes_between_members_as_percent_of_their_mean_size": 41.8}, "LDA against r²SCAN+rVV10": {"on_each_member's_sign": {"agree": 3, "disagree": 0}, "on_each_pair's_order": {"agree": 3, "disagree": 0}, "mean_difference": -13.4, "mean_absolute_difference_as_percent_of_the_mean_size": 9.5, "mean_absolute_difference_in_changes_between_members_as_percent_of_their_mean_size": 13.5}}}, {"quantity": "the gap, in eV", "methods_and_checks": [{"for": ["n = 0"], "about": "DFT in VASP at 0 K, in small ordered cells, from structures that the learned potential PET-MAD proposed. Each functional has its own relaxations, but for the hybrids and any G₀W₀, which are on the r²SCAN+rVV10 structures. Of the checks against measurements that bear on such cells, HSE06 passed 1 and missed none, as the members' records say."}, {"for": ["n = 1 in 16 formula units, Ti₁₄AlPO₃₂", "n = 1 in 8 formula units, Ti₆AlPO₁₆"], "about": "DFT in VASP at 0 K, in small ordered cells, from structures that the learned potential PET-MAD proposed. Each functional has its own relaxations, but for the hybrids and any G₀W₀, which are on the r²SCAN+rVV10 structures. Of the checks against measurements that bear on such cells, HSE06 passed 1 and missed none, as the members' records say. A doped cell is one arrangement in one shape of cell, either of which can decide the sign of a change."}], "members": [{"member": "n = 0", "note": "Its own record lists a doubt.", "r²SCAN+rVV10": 2.21, "PBEsol": 1.87, "LDA": 1.84, "HSE06": 3.4, "dielectric-dependent hybrid": 3.0, "G₀W₀": 3.56}, {"member": "n = 1 in 16 formula units, Ti₁₄AlPO₃₂", "note": "Its own record lists a doubt.", "r²SCAN+rVV10": 2.34, "PBEsol": 2.01, "LDA": 1.94, "HSE06": 3.54, "dielectric-dependent hybrid": 3.33}, {"member": "n = 1 in 8 formula units, Ti₆AlPO₁₆", "note": "As the cell repeats, its added P and Al atoms form endless sheets of sites under 4.7 Å apart. Its own record lists a doubt.", "r²SCAN+rVV10": 2.74, "PBEsol": 2.37, "LDA": 2.31, "HSE06": 3.99, "dielectric-dependent hybrid": 3.95}], "agreement": {"margin": 0.02, "all methods": {"on_each_member's_sign": {"agree": 3, "disagree": 0}, "on_each_pair's_order": {"agree": 3, "disagree": 0}}, "PBEsol against r²SCAN+rVV10": {"on_each_member's_sign": {"agree": 3, "disagree": 0}, "on_each_pair's_order": {"agree": 3, "disagree": 0}, "mean_difference": -0.347, "mean_absolute_difference_as_percent_of_the_mean_size": 14.3, "mean_absolute_difference_in_changes_between_members_as_percent_of_their_mean_size": 7.5}, "LDA against r²SCAN+rVV10": {"on_each_member's_sign": {"agree": 3, "disagree": 0}, "on_each_pair's_order": {"agree": 3, "disagree": 0}, "mean_difference": -0.4, "mean_absolute_difference_as_percent_of_the_mean_size": 16.5, "mean_absolute_difference_in_changes_between_members_as_percent_of_their_mean_size": 11.3}, "HSE06 against r²SCAN+rVV10": {"on_each_member's_sign": {"agree": 3, "disagree": 0}, "on_each_pair's_order": {"agree": 3, "disagree": 0}, "mean_difference": 1.21, "mean_absolute_difference_as_percent_of_the_mean_size": 49.9, "mean_absolute_difference_in_changes_between_members_as_percent_of_their_mean_size": 11.3}, "dielectric-dependent hybrid against r²SCAN+rVV10": {"on_each_member's_sign": {"agree": 3, "disagree": 0}, "on_each_pair's_order": {"agree": 3, "disagree": 0}, "mean_difference": 0.997, "mean_absolute_difference_as_percent_of_the_mean_size": 41.0, "mean_absolute_difference_in_changes_between_members_as_percent_of_their_mean_size": 79.2}}}]}